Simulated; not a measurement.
{"formula": "C4H10Cu2I2N2", "space_group": "C2/c", "property": "relaxed structure and formation energy", "method": {"name": "r²SCAN+rVV10", "program": "dft", "known_error": "On molecular and organic crystals with hydrogen in our tests, none with a Hubbard U, it put 14 formation energies 0.1 eV per atom below their measured enthalpies, and made volumes 5% too small, on average. Its competing phases and elements may have used any of our builds. Put on one zero, their energies agreed within 0.13 meV per atom in nine of ten, but about one magnetic run in fifty ended in another state."}, "notes": ["The values with spin–orbit coupling rest on a further run, with no atom moved. All the others leave it out.", "The hull is built from a list of measured and predicted phases of these elements, in the same method. Most of those were relaxed by a learned potential and then loosely by DFT, which in a few left the potential's cell as it was.", "In our tests the cohesive energies of 22 transition metals missed by 0.4 eV per atom on average, and a compound carries its elements' errors in proportion.", "The formation energy leaves out zero-point energy, which matters with so much hydrogen, and in our tests those of compounds rich in N–H bonds lay 0.06 to 0.19 eV per atom below their measured enthalpies.", "An organic compound can lie far above the hull and still keep, since its bonds change only over high barriers.", "The groups are judged by their atoms' distances, and leave out bonds to metals.", "A label such as H1 counts that element's sites, in the structure's order.", "The formation energy is relative to N₂ molecules, H₂ molecules, fcc Cu, graphite and solid I₂.", "Another structure of this formula may hold other molecules, as an isomer does, and then isn't a form of the same compound.", "r²SCAN binds monovalent Cu in halides too weakly against divalent Cu and the metal, by 0.3 to 0.5 eV for each Cu atom in our tests against measurement. So it makes the real CuCl, CuBr and CuI unstable, and halides with less Cu too stable.", "r²SCAN+rVV10 puts Cu's and Ag's filled d levels too high, so such a compound's gap is typically 0.6 to 1.1 eV too narrow, and can close."], "caution": "Some of these results are doubtful; see the notes after them.", "values": {"formation_energy_eV_per_atom": -0.18, "energy_above_hull_meV_per_atom": 152, "cohesive_energy_eV_per_atom": 3.93, "band_gap_eV": 2.52, "gap_is_direct": true, "least_direct_gap_eV": 2.52, "density_g_per_cm3": 3.39, "volume_Å3_per_atom": 11.43, "magnetic_order": "none", "formation_energy_with_spin_orbit_eV_per_atom": -0.177, "band_gap_with_spin_orbit_eV": 2.52, "least_direct_gap_with_spin_orbit_eV": 2.52, "covalent_groups_of_non_metals_per_formula_unit": {"C4H10N2": 1}, "dimensions_of_bonding": 3, "is_polar": false, "nearest_neighbours_Å": {"N–H": 1.02, "H–C": 1.09, "N–Cu": 2.09, "Cu–I": 2.61}, "neighbours": {"N": "1 H at 1.02 Å, 2 C at 1.48 Å (C–N–C 110°) and 1 Cu at 2.09 Å", "H1, H2, H3 and H4": "1 C at 1.09 to 1.10 Å", "H5": "1 N at 1.02 Å, facing 1 I at 2.90 Å (N–H···I 145°)", "Cu": "1 N at 2.09 Å, 2 Cu at 2.56 and 2.59 Å and 3 I (1 at 2.61, 1 at 2.66 and 1 at 2.68 Å) [CuNI₃ tetrahedron, angles 101 to 121°]", "C1 and C2": "2 H at 1.09 to 1.10 Å (107 to 108° apart), 1 N at 1.48 Å and 1 C at 1.52 Å (N–C–C 112 to 113°)", "I": "3 Cu (1 at 2.61, 1 at 2.66 and 1 at 2.68 Å)"}, "shortest_distances_of_other_pairs_Å": {"Cu–C": 2.97}, "lowest_mixture_of_other_formulas": [{"formula": "NH4I", "space_group": "P4/nmm", "share_of_atoms": 0.6, "formation_energy_eV_per_atom": -0.499, "structure_is_from": "the Materials Project"}, {"formula": "C", "share_of_atoms": 0.175}, {"formula": "CH4", "space_group": "I-43m", "share_of_atoms": 0.125, "formation_energy_eV_per_atom": -0.258, "structure_is_from": "the Materials Project"}, {"formula": "Cu", "share_of_atoms": 0.1}], "energy_above_that_mixture_meV_per_atom": 152}, "measured": ["Measured at an unlisted temperature: a = 9.255 Å, b = 15.294 Å, c = 7.076 Å and β = 103.45° (Maini et al., Dalton Transactions, 2015; COD 7035551). The relaxed volume is 6.2% smaller. In the measured cell, the relaxed fractional coordinates put every atom but H within 0.12 Å of its measured place, and every H within 0.22 Å. A measured place of H is often rough, above all where it was found with X-rays, which hardly see H and put it too near the atom that it is bonded to.", "Measured: volume 12.18 Å³/atom (293 K, diffraction).", "Measured: volume 12.16 Å³/atom (90 K, diffraction)."], "structure": {"cell": {"a": 8.979, "b": 15.137, "c": 6.935, "beta": 104.13}, "sites": [["N", "8f", 0.1661, 0.1661, 0.4924], ["H", "8f", -0.0224, 0.248, 0.4941], ["H", "8f", 0.1202, 0.3914, 0.5018], ["H", "8f", 0.1331, 0.2559, 0.7051], ["H", "8f", 0.1292, 0.3283, 0.291], ["H", "8f", 0.133, 0.1563, 0.3421], ["Cu", "8f", 0.078, 0.0588, 0.6179], ["C", "8f", 0.1029, 0.2507, 0.5426], ["C", "8f", 0.1646, 0.3303, 0.4535], ["I", "8f", 0.2192, 0.0786, 1.0023]], "relaxed_in": "r²SCAN+rVV10", "before_relaxation": {"source": "a measured one from the Crystallography Open Database", "space_group": "C2/c", "cell": {"a": 9.255, "b": 15.294, "c": 7.076, "beta": 103.45}, "sites": [["N", "8f", 0.1685, 0.1679, 0.4951], ["H", "8f", 0.0013, 0.2498, 0.499], ["H", "8f", 0.1301, 0.3824, 0.5024], ["H", "8f", 0.1322, 0.2574, 0.6838], ["H", "8f", 0.1323, 0.3276, 0.3156], ["H", "8f", 0.1389, 0.1616, 0.3639], ["Cu", "8f", 0.0852, 0.0617, 0.6177], ["C", "8f", 0.1087, 0.251, 0.5436], ["C", "8f", 0.1679, 0.3294, 0.4558], ["I", "8f", 0.206, 0.0783, 0.9987]]}}, "notes_on_the_results": {"notes": ["DFT reaches this structure both by itself and after a learned potential has taken the relaxation's first steps. No distortion of lower symmetry was looked for, except any that an order of spins or orbitals brings, so the crystal may be unstable against one.", "Its volume ends 6% smaller than in the measured structure from which it began.", "Through its 1 N and 3 I, Cu shares edges with 2 Cu, and corners with 2 Cu (Cu–I–Cu 94°). That count leaves out C.", "Another structure of this formula, in space group P6_222, lies 6 meV per atom above the crystal.", "The relaxed crystal is itself among the listed phases, and the Materials Project or the COD lists a sample in its space group.", "No moments survive from a start with parallel spins.", "The band gap is direct, at Γ."]}, "run_times": {"relaxation_and_ground_state": ["The learned potential PET-MAD, first guess at the structure, which DFT may not use (40 atoms): 30 s on 4 vCPUs (Intel Xeon).", "r²SCAN+rVV10 single point, 3 runs (40 atoms): from 12 s (24 k-points, spin-polarised) to 16 s (96 k-points) on 16 vCPUs (AMD EPYC), summing to 40 s.", "r²SCAN+rVV10 single point (40 atoms, 16 k-points): 13 s on 4 vCPUs (AMD EPYC).", "r²SCAN+rVV10 relaxation, 2 runs (40 atoms): 14 s (16 k-points, 6 steps) and 20 s (24 k-points, 8 steps) on 16 vCPUs (AMD EPYC).", "r²SCAN+rVV10 single point with band energies, 2 runs (40 atoms, 24 k-points): 9 s (bands at 11 k-points) and 22 s (bands at 72 k-points) on 16 vCPUs (AMD EPYC).", "r²SCAN+rVV10+SOC single point with band energies (40 atoms, 16 k-points, bands at 10 k-points): 18 s on 16 vCPUs (AMD EPYC).", "Together these used 36 vCPU-minutes."]}}